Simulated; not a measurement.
{"formula": "Mg(OH)2", "space_group": "P-3m1", "property": "the electronic and static permittivities, Born charges and optical vibrations at Γ", "method": {"name": "the dielectric response, starting from the crystal as relaxed in r²SCAN", "program": "our DFT code", "run_in": "r²SCAN", "as_run": ["Our DFT code calculated the response to a field and the vibrations at Γ by perturbation theory in r²SCAN, for the relaxed crystal."], "by_quantity": ["birefringence: r²SCAN, of the electrons alone, at long wavelengths; in size", "refractive index: r²SCAN, of the electrons alone, at long wavelengths"], "in_general": "Perturbation theory gives the electronic permittivity and, except in most magnets, the Born charges. Where it can't take the ground state's functional, another stands in. Harmonic vibrations give the ions' part. Against measurements, r²SCAN's electronic permittivity was typically 5% off (HSE06's 2%), at worst 31% high or 66% low, and the top frequency 3%. Across 120 crystals, r²SCAN's static permittivity was typically 4% off below 20, and 21% above. Our DFT code gives the electrons' response and force constants. A repeat uses VASP. Our own scripts take slopes where runs give only forces or Berry phases, impose symmetry and sum rules, find the modes, and apply Gonze and Lee's formulas."}, "notes": ["Our DFT code calculated the response to a field and the vibrations at Γ by perturbation theory in r²SCAN, for the relaxed crystal."], "structure": {"cell": {"a": 3.144, "c": 4.676}, "sites": [["Mg", "1a", 0, 0, 0], ["O", "2d", "1/3", "2/3", 0.2217], ["H", "2d", "1/3", "2/3", 0.427]], "relaxed_in": "r²SCAN", "starting_structure": "a measured one from the Crystallography Open Database"}, "values": {"electronic_permittivity": 2.51, "static_permittivity": 7.1, "refractive_index": 1.583, "birefringence": 0.004, "lowest_optical_vibration_at_Γ_in_cm⁻¹": 286, "highest_vibration_at_Γ_without_the_longitudinal_shift_in_cm⁻¹": 3839, "highest_vibration_at_Γ_with_the_longitudinal_shift_in_cm⁻¹": 3857}, "notes_on_the_results": {"notes": ["Electronic permittivity ε∞, with the ions held: 2.50 in the plane of a and b and 2.52 along c, with a mean of 2.51. Well below the gap and above the vibrations, the mean gives a refractive index of 1.583, and the birefringence is 0.004, with the higher index for a field along c.", "Born charges in e, as means over directions: Mg +2.03, O −1.40, H +0.39.", "Static permittivity, with the ions free and the cell held: 8.63 in the plane of a and b and 3.98 along c, with a mean of 7.08. Of the 4.57 that the ions add to the mean, 2.58 comes from the vibration at 418 cm⁻¹ (kinetic energy 92% H), 1.50 from that at 374 cm⁻¹ (58% Mg and 37% O) and 0.48 from that at 489 cm⁻¹ (58% Mg and 40% O). The polar vibrations' mean frequency, weighted by what each adds and taken over inverse squares, is 408 cm⁻¹.", "Optical vibrations at Γ, without the longitudinal shift, in cm⁻¹: 286 (×2), 374* (×2), 418* (×2), 460, 489*, 836 (×2), 3798, 3839*. Those marked * are infrared-active. The lowest one's kinetic energy is 99% O, and the highest one's 94% H. With the field that a long polar wave brings, the highest frequency in any direction is 3857 cm⁻¹."]}, "run_times": {"this_calculation": ["Our DFT code, r²SCAN DFPT Γ-point phonons, permittivity and Born charges with their ground state (5 atoms, 245 k-points, 384-point k-mesh for the field's response in a reduced basis): 56 s on 4 vCPUs (Intel Xeon)."]}}